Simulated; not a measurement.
{"formula": "KLiCrSe3", "space_group": "P2_1/m", "property": "magnetic ground state among collinear orders", "method": {"name": "r²SCAN", "program": "dft", "known_error": "On metals of V to Ni other than oxides and halides in our tests, it told rightly whether a magnet has a net moment or is an antiferromagnet in 82 of 96, made strong magnets' net moments 14% too large on average, and gave moments to 13 of 22 that have no magnetic order. Its competing phases and elements may have used any of our builds. Put on one zero, their energies agreed within 0.13 meV per atom in nine of ten, but about one magnetic run in fifty ended in another state."}, "notes": ["The moments are spins alone, and a site's is that within a sphere whose radius is about 0.4 of its atom's shortest bond.", "A label such as Se1 counts that element's sites, in the structure's order.", "The polarisation is averaged over about 0.1 eV.", "Moments that are too large can reverse the polarisation's sign, as they do in iron.", "In our tests r²SCAN made most magnetic metals' net moments too large, a few by over half. A weak moment can be several times too large, and even a large one may not be real.", "Without a U, r²SCAN can turn an insulating sulfide or selenide with moments into a metal, as r²SCAN did GaV₄S₈ in our tests, though most such metals had no gap in HSE06 either."], "caution": "Some of these results are doubtful; see the notes after them.", "structure": {"cell": {"a": 8.401, "b": 3.765, "c": 9.636, "beta": 113.81}, "sites": [["K", "2e", 0.2395, 0.25, 0.269], ["Li", "2e", 0.0797, 0.25, 0.6054], ["Cr", "2e", 0.6772, 0.25, 0.1527], ["Se", "2e", 0.1311, 0.25, 0.8707], ["Se", "2e", 0.5356, 0.25, 0.8658], ["Se", "2e", 0.7516, 0.25, 0.4343]], "relaxed_in": "r²SCAN", "starting_structure": "a calculated one from the Alexandria database"}, "values": {"magnetic_order": "ferromagnetic", "kind_of_order_is_decided_in_this_method": false, "net_moment_μB_per_formula_unit": 2.43, "magnetisation_T": 0.2, "site_moments_μB": {"Cr": 2.79, "Se1": -0.13, "Se2": -0.16, "Se3": -0.14}, "spin_polarisation_at_fermi_level_percent": 38, "list_of_orders": [{"order": "parallel spins", "energy_meV_per_magnetic_atom": 0}, {"order": "spins opposed in none of the Cr–Cr pairs at 3.74 Å, none at 6.96 Å and all at 7.38 Å", "energy_meV_per_magnetic_atom": 2.5}, {"order": "spins opposed in none of the Cr–Cr pairs at 3.74 Å, all at 6.96 Å and none at 7.38 Å", "energy_meV_per_magnetic_atom": 14.9}, {"order": "spins opposed in none of the Cr–Cr pairs at 3.74 Å, all at 6.96 Å and all at 7.38 Å", "energy_meV_per_magnetic_atom": 15.4}, {"order": "spins opposed in all of the Cr–Cr pairs at 3.74 Å, none at 6.96 Å and none at 7.38 Å", "energy_meV_per_magnetic_atom": 39}]}, "ground_state": {"method": "r²SCAN", "program": "dft", "energy_above_hull_meV_per_atom": 107}, "notes_on_the_results": {"notes": ["By their coarse meshes of k-points, the list's energies can be several meV off.", "The magnetic order is undecided, since the lowest states are too close to rank with confidence. One of them has opposed spins and no net moment, and the values are for another.", "This is the lowest state found from 11 collinear starts. The list's distances and energies, per Cr, are from rougher runs with fewer k-points, on the structure relaxed from parallel spins. With the full k-points, and relaxed only where that promised a gain, the best other state lies 1.6 meV per Cr higher. The list leaves out further states, from +36 up."]}}